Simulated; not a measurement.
{"title": "Dissociative adsorption, on bare monoclinic HfO₂(-111): SiH(NMe₂)₃ dissociates at its bond to NMe₂", "sort": "dissociative adsorption", "process": "Steps of this sort occur in chemical vapour and atomic layer deposition. These molecules and this surface are one of many combinations that were calculated for comparison, and need not be a working process.", "equation": "SiH(NMe₂)₃ → SiH(NMe₂)₂* + NMe₂*", "notation": "A star marks what is bound to the surface. NMe₂ is dimethylamido.", "surface": "bare monoclinic HfO₂(-111)", "molecules": ["SiH(NMe₂)₃, tris(dimethylamino)silane (3DMAS)"], "series": [{"series": "on several surfaces: SiH(NMe₂)₃ dissociates at its bond to NMe₂", "what_changes": "the surface", "here": "bare monoclinic HfO₂(-111)"}, {"series": "on bare monoclinic HfO₂(-111): SiHL₃ dissociates at its bond to L", "what_changes": "the ligand L", "here": "NMe₂"}, {"series": "on bare monoclinic HfO₂(-111): a precursor of Si dissociates at its bond to NMe₂", "what_changes": "the rest of the precursor", "here": "SiH(NMe₂)₃"}], "method": {"slab": "The slab was cut from the bulk crystal, with 3 trilayers, of which the lowest is held. Its back is bare and relaxed. The cell has r²SCAN+rVV10's own lattice constants. For this record DFT relaxed all but the 36 held atoms of the slab's 108 (Hf₃₆O₇₂), in a periodic cell of 11.87 by 12.09 Å at 114° (1.31 nm²) that is 27.5 Å high.", "dft": "Plane-wave PAW DFT in our DFT code, with a cutoff of 540 eV (around which the plane waves fade out), the Γ point alone, Gaussian smearing of 0.01 eV and a dipole correction. Each gas is one molecule in a box, at the same cutoff. Structures were converged on r²SCAN+rVV10's own forces, to 0.03 eV/Å unless a doubt says otherwise, by our optimiser, in which a learned potential only chooses the next point. Each energy is then a single point with a search for lower electronic states, magnetic ones included. The values in HSE06-D3(BJ), rev-vdW-DF2, RPBE and ωB97M-V are such single points on r²SCAN+rVV10's structures, and not those methods' own minima or saddles. RPBE has no dispersion term, so can put a state that dispersion binds, as it does a large adsorbed molecule, far too high.", "search": "Paths were searched with the potential PET-MAD (PET-MAD-S 1.6, learned from r²SCAN without spin), with D3(BJ) added. From 16 choices of reacting atoms it relaxed 224 poses with the bonds half made, tried to climb from 36 of them to saddles, and drove the bonds from 20 other starts, and found 23 paths, repeats included. The choices were of these sorts: with the molecule's Si brought to an O atom bonded to two Hf, and its N to a Hf atom bonded to six O, across the bond between those; with the molecule's Si brought to an O atom bonded to two Hf, and its N to a Hf atom bonded to six O; with the molecule's Si brought to an O atom bonded to three Hf, and its N to a Hf atom bonded to six O, across the bond between those; with the molecule's Si brought to an O atom bonded to three Hf, and its N to a Hf atom bonded to six O; with the molecule's Si brought to an O atom bonded to four Hf, and its N to a Hf atom bonded to six O; with the molecule's Si brought to an O atom bonded to four Hf, and its N to a Hf atom bonded to six O, across the bond between those. A second learned potential made 182 further searches for saddles and relaxed 200 poses of the adsorbed gas. 5 of the lowest paths were then tried in DFT. The record gives one that runs downhill from the gas if there is one, and otherwise the lowest, preferring those without side reactions. A lower path, or another reaction altogether, may exist. Any barrier between the gas and the path's start wasn't searched for in DFT.", "warnings": "The optimiser's points go through the program's interface for dynamics, which can warn of a trajectory's energy whenever the search jumps to an unrelated structure. A real change of electronic state at a given structure shows against its single point, and is then listed as a doubt."}, "known_errors": ["This sort of step missed our check against measurements. Against 2 measured activation energies of water's and methanol's sticking on Si(001), with zero-point terms added, r²SCAN+rVV10 was off by 0.45 eV on average (123% of their mean size), and too low in each. On the same structures the error was 0.27 eV (74%) in HSE06-D3(BJ), 0.33 eV (92%) in rev-vdW-DF2, 0.15 eV (40%) in RPBE. An apparent activation energy of sticking is only a rough measure of the saddle's energy from the gas. No precursor was checked.", "In 97 random steps of this kind, searched with one potential, a second search with twice the tries found a path more than 0.1 eV lower, or one with no barrier, in 16, where barriers averaged 0.9 eV. Three slower ones hadn't ended, and neither search can find a mechanism that wasn't among its routes.", "On our structures, mostly of non-metals, VASP's single points repeated 133 of r²SCAN+rVV10's barriers to 0.008 eV on average (1% of their mean size), and 159 reaction energies to 0.012 eV (1%). A finer k-mesh moved such values by under 0.01 eV on average (under 1%), and by 0.17 eV at most.", "Energies are electronic ones, extrapolated to no smearing, with no zero-point, thermal or entropy terms and no spin–orbit coupling. They hold for this slab and coverage, and the slab's size wasn't varied for this case."], "reacting_bonds": {"site_and_mechanism": "with the molecule's Si brought to an O atom bonded to two Hf, and its N to a Hf atom bonded to six O, across the bond between those", "bonds_to_form": ["Si109–O107", "N112–Hf97"], "bonds_to_break": ["Si109–N112"], "bonds_free_to_break_or_stay": ["O107–Hf97"]}, "outcome": "No saddle was found, and the barrier is unknown. It's probably small, as the path reached the product from a minimum with no clear hump.", "values": [{"quantity": "barrier", "definition": "No saddle was found, in r²SCAN+rVV10. The other methods didn't test that.", "eV": null}, {"quantity": "adsorption energy", "definition": "The energy of the adsorbed complex less that of the reactants apart. It's negative where the gas binds, before it reacts. Only places near the reacting sites were searched.", "eV": {"r²SCAN+rVV10": -1.98, "HSE06-D3(BJ)": -2.17, "rev-vdW-DF2": -1.53, "RPBE": 0.75, "ωB97M-V": -2.1}, "agreement": "The slab's 4 methods with dispersion agree on the sign, and span 0.64 eV, or 32% of r²SCAN+rVV10's value. RPBE, without dispersion, has the opposite sign to r²SCAN+rVV10."}, {"quantity": "reaction energy", "definition": "The energy of the path's end less that of the reactants apart. It's negative where the step releases energy. The product is the minimum in which this path ends, and may not be the lowest.", "eV": {"r²SCAN+rVV10": -2.16, "HSE06-D3(BJ)": -2.29, "rev-vdW-DF2": -1.68, "RPBE": 0.55, "ωB97M-V": -2.31}, "agreement": "The slab's 4 methods with dispersion agree on the sign, and span 0.63 eV, or 29% of r²SCAN+rVV10's value. RPBE, without dispersion, has the opposite sign to r²SCAN+rVV10."}, {"quantity": "reaction energy to the lowest product found", "definition": "The same equation's energy, to the lowest product of a separate search over sites and conformers, which a learned potential proposed and DFT relaxed. No path to that product was calculated. This case's series take this value. Its route or site, before it relaxed: with the molecule's Si brought to an O atom bonded to two Hf, and its N to a Hf atom bonded to six O. In it Hf92 is bonded to N112, O104, O85, O95, O102, O80 and O71; O107 is bonded to Si109, Hf83 and Hf97; Si109 is bonded to H110, O107, N130 and N121; N112 is bonded to C113, C111 and Hf92.", "eV": {"r²SCAN+rVV10": -2.77, "HSE06-D3(BJ)": -2.89, "rev-vdW-DF2": -2.29, "RPBE": -0.06, "ωB97M-V": -2.96}, "agreement": "The slab's 4 methods with dispersion agree on the sign, and span 0.67 eV, or 24% of r²SCAN+rVV10's value. RPBE, without dispersion, has the same sign as r²SCAN+rVV10."}], "notes": ["DFT's first path began at -1.56 eV from the reactants apart in r²SCAN+rVV10, had no saddle, and left the barrier unknown. It then tried the proposed paths that have saddles. That gave a path whose saddles and end reach -1.71 eV, and whose last energy, with any further reactions, is -1.71 eV. It was less sound or not clearly better, so this record gives the first. The first's last energy is -2.16 eV."], "states": {"about": "All of these are r²SCAN+rVV10's, unless a key names another method. An atom's number is its place in the cell, and a bonded neighbour is any atom within about 1.3 times the sum of the covalent radii, which at a saddle can be a mere contact. Energies count from the surface before the step, with any arriving gas far away. Stiff vibrations are the harmonic ones above 1300 cm⁻¹, of the atoms around the reacting bonds alone. A slab's gap and edges are those of the whole thin slab at its k-points, surface states and underside included, so they aren't the material's own. Where a molecule has no bound empty level, its LUMO is a state of its box. The dipole is the whole cell's, and is positive where its positive end is on top.", "in_order": [{"state": "the surface before the step", "is": "a minimum", "lengths_Å": {"O107–Hf97": 1.97}, "bonded_neighbours_Å": {"Hf97": "O107 1.97, O73 1.99, O94 2.11, O76 2.24, O100 2.26, O103 2.26", "O107": "Hf83 1.97, Hf97 1.97"}, "bader_charges_e": {"Hf97": 2.69, "O107": -1.25}, "gap_eV": {"r²SCAN+rVV10": 4.56, "HSE06-D3(BJ)": 5.67}, "band_edges_from_the_vacuum_eV": {"r²SCAN+rVV10": {"highest_filled": -6.86, "lowest_empty": -2.3}, "HSE06-D3(BJ)": {"highest_filled": -7.54, "lowest_empty": -1.87}}, "dipole_e_Å": 0.0}, {"state": "the arriving gas", "is": "a molecule of SiC₆H₁₉N₃", "lengths_Å": {"Si109–N112": 1.71}, "stiff_vibrations_per_cm": [2166], "bonded_neighbours_Å": {"Si109": "H110 1.49, N112 1.71, N130 1.72, N121 1.72", "N112": "C113 1.45, C111 1.45, Si109 1.71"}, "bader_charges_e": {"Si109": 3.12, "N112": -1.54}, "homo_lumo_gap_eV": {"r²SCAN+rVV10": 4.7, "HSE06-D3(BJ)": 5.07}}, {"state": "the adsorbed complex", "is": "a minimum off the path, the lowest that was found with the gas whole, which may lie at another site", "energy_eV": -1.98, "lengths_Å": {"Si109–N112": 1.85, "Si109–O102": 1.81, "H110–Hf89": 2.05}, "stiff_vibrations_per_cm": [1523, 1816], "bonded_neighbours_Å": {"Hf89": "O94 2.04, O78 2.10, O80 2.11, O68 2.11, O87 2.12, O102 2.23, H110 2.05", "O102": "Si109 1.81, Hf89 2.23, Hf92 2.23, Hf99 2.32", "Si109": "H110 1.57, N130 1.76, N112 1.85, N121 1.86, O102 1.81", "H110": "Si109 1.57, Hf89 2.05", "N112": "C111 1.48, C113 1.49, Si109 1.85, Hf99 2.44"}, "bader_charges_e": {"Hf89": 2.67, "O102": -1.51, "Si109": 3.13, "H110": -0.7, "N112": -1.46, "sum over the atoms from the gas": 0.19}, "gap_eV": {"r²SCAN+rVV10": 3.27, "HSE06-D3(BJ)": 4.35}, "dipole_e_Å": 0.58, "other_bonds_since_the_reactants": "Hf89–H110, Hf92–N121, Hf99–N112 and O102–Si109 formed"}, {"state": "the path's start", "is": "a minimum", "energy_eV": -1.56, "lengths_Å": {"Si109–O107": 1.74, "N112–Hf97": 2.31, "Si109–N112": 1.96, "O107–Hf97": 2.2}, "other_bonds_since_the_reactants": "Hf89–Si109 and Hf89–H110 formed"}, {"state": "the path's end", "is": "a minimum", "energy_eV": -2.16, "lengths_Å": {"Si109–O107": 1.63, "N112–Hf97": 2.1, "Si109–N112": 3.61, "O107–Hf97": 2.37}, "stiff_vibrations_per_cm": [2157], "bonded_neighbours_Å": {"Hf97": "O94 2.09, O76 2.15, O103 2.18, O73 2.19, O100 2.29, O107 2.37, N112 2.10", "O107": "Si109 1.63, Hf83 2.17, Hf97 2.37", "Si109": "H110 1.49, O107 1.63, N130 1.70, N121 1.79", "N112": "C113 1.45, C111 1.45, Hf97 2.10"}, "bader_charges_e": {"Hf97": 2.68, "O107": -1.56, "Si109": 3.14, "N112": -1.24, "sum over the atoms from the gas": 0.28}, "gap_eV": {"r²SCAN+rVV10": 2.93, "HSE06-D3(BJ)": 3.87}, "dipole_e_Å": 0.58, "other_bonds_since_the_reactants": "Hf89–N121 formed"}]}, "structures": {"about": "Positions in Å of the reacting groups and the atoms that hold them, with the vacuum along +z. The slab is periodic in its plane, so two bonded atoms may be printed a cell apart. The minima and saddles are r²SCAN+rVV10's.", "the path's start": "O73 0.36 9.91 12.36; O76 -2.38 10.90 12.62; Hf83 2.12 9.10 13.25; Hf89 2.65 12.97 13.44; O94 0.64 12.46 13.67; Hf97 -0.67 10.85 13.92; O100 -1.75 8.92 14.21; O103 -1.73 12.73 14.26; O107 1.23 10.16 14.79; Si109 1.37 11.36 16.04; H110 2.63 11.87 15.16; C111 -0.54 9.54 16.82; N112 -0.53 10.91 16.22; C113 -1.48 11.68 17.06; H114 -0.25 9.60 17.88; H115 0.15 8.88 16.31; H116 -1.55 9.13 16.75; H117 -1.88 12.54 16.54; H118 -1.02 11.99 17.99; H119 -2.33 11.04 17.31; C120 0.26 14.08 16.47; N121 1.27 13.06 16.61; C122 2.54 13.67 16.95; H123 -0.63 13.70 15.97; H124 0.66 14.96 15.93; H125 -0.10 14.46 17.43; H126 2.83 14.45 16.22; H127 3.34 12.92 16.99; H128 2.49 14.16 17.93; C129 2.04 11.06 18.74; N130 2.15 10.58 17.37; C131 2.76 9.28 17.32; H132 1.53 12.02 18.77; H133 3.03 11.17 19.20; H134 1.48 10.34 19.36; H135 2.19 8.54 17.90; H136 2.85 8.93 16.29; H137 3.78 9.30 17.75", "the path's end": "O73 0.38 9.87 12.41; O76 -2.37 10.93 12.67; Hf83 2.13 9.06 13.22; Hf89 2.63 13.01 13.43; O94 0.65 12.45 13.61; Hf97 -0.70 10.90 14.02; O100 -1.68 8.84 14.08; O103 -1.71 12.81 14.25; O107 1.37 10.18 14.91; Si109 2.23 10.93 16.07; H110 3.69 10.74 15.82; C111 -1.19 9.56 16.77; N112 -1.37 10.79 16.01; C113 -2.08 11.72 16.86; H114 -0.78 9.78 17.76; H115 -0.50 8.88 16.27; H116 -2.14 9.03 16.92; H117 -2.30 12.65 16.35; H118 -1.50 11.95 17.77; H119 -3.04 11.30 17.21; C120 0.96 13.41 16.37; N121 2.20 12.72 15.96; C122 3.34 13.38 16.65; H123 0.08 12.86 16.03; H124 0.96 14.44 16.00; H125 0.89 13.47 17.46; H126 3.42 14.41 16.31; H127 4.27 12.86 16.44; H128 3.17 13.41 17.74; C129 1.81 11.03 18.87; N130 1.82 10.33 17.61; C131 1.91 8.89 17.78; H132 1.75 12.11 18.72; H133 2.72 10.82 19.46; H134 0.95 10.74 19.47; H135 1.07 8.51 18.37; H136 1.89 8.38 16.81; H137 2.84 8.61 18.29"}, "run_times": ["search for the step's paths with the learned potential PET-MAD and D3(BJ) (137 atoms): 9,317 s on 16 vCPUs (AMD EPYC).", "first guesses at the step's saddles with the learned potential PET-MAD and D3(BJ) (137 atoms): 598 s on 16 vCPUs (AMD EPYC).", "searches for saddles and their ends with a learned potential, and not DFT, 3 runs (137 atoms): 36 to 349 s each on one shared H100.", "turning groups about their bonds, with no energies: 4 s on 4 vCPUs (AMD EPYC).", "relaxations with a learned potential, and not DFT, 2 runs (137 atoms): 62 to 73 s each on one shared H100.", "checks of the proposed structures with the learned potential PET-MAD and D3(BJ), 2 runs (137 atoms): 53 to 360 s each on 8 vCPUs (AMD EPYC, Intel Xeon).", "r²SCAN+rVV10 relaxation in our DFT code, with the learned potential PET-MAD choosing the steps, 8 runs (108 to 137 atoms): 40 to 206 s each on 16 vCPUs (AMD EPYC, Intel Xeon).", "r²SCAN+rVV10 single point in our DFT code, with a search for lower electronic states, 12 runs (108 to 137 atoms): 84 to 518 s each on 16 vCPUs (AMD EPYC, AMD EPYC 9755, Intel Xeon).", "r²SCAN+rVV10 relaxation of a molecule in our DFT code, with the learned potential PET-MAD choosing the steps (29 atoms): 43 s on 8 vCPUs (AMD EPYC).", "r²SCAN+rVV10 single point of a molecule in our DFT code, with a search for lower electronic states (29 atoms): 45 s on 8 vCPUs (AMD EPYC).", "r²SCAN+rVV10 search for saddles and their ends in our DFT code, with the learned potential PET-MAD choosing the steps, 2 runs (137 atoms): 1,635 to 4,291 s each on 16 vCPUs (AMD EPYC, Intel Xeon).", "search for the lowest product with the learned potential PET-MAD and D3(BJ) (137 atoms): 671 s on 16 vCPUs (AMD EPYC).", "rev-vdW-DF2 single point in our DFT code, with a search for lower electronic states, 2 runs (108 to 137 atoms): 39 to 133 s each on 16 vCPUs (AMD EPYC, Intel Xeon).", "RPBE single point in our DFT code, with a search for lower electronic states, 2 runs (108 to 137 atoms): 36 to 88 s each on 16 vCPUs (AMD EPYC, AMD EPYC 9755).", "HSE06-D3(BJ) single point in our DFT code, with a search for lower electronic states (137 atoms): 23 s on one H100.", "ωB97M-V single point in our DFT code, with a search for lower electronic states (137 atoms): 67 s on one H100.", "rev-vdW-DF2 single point of a molecule in our DFT code, with a search for lower electronic states (29 atoms): 37 s on 8 vCPUs (AMD EPYC).", "RPBE single point of a molecule in our DFT code, with a search for lower electronic states (29 atoms): 26 s on 8 vCPUs (AMD EPYC).", "HSE06-D3(BJ) single point of a molecule in our DFT code, with a search for lower electronic states (29 atoms): 10 s on one H200.", "ωB97M-V single point of a molecule in our DFT code, with a search for lower electronic states (29 atoms): 14 s on one H200.", "HSE06-D3(BJ) single point in our DFT code, with a search for lower electronic states (108 atoms): 21 s on one H200.", "ωB97M-V single point in our DFT code, with a search for lower electronic states (108 atoms): 51 s on one H200.", "rev-vdW-DF2 single points on 2 structures in our DFT code, with a search for lower electronic states, 2 runs (137 atoms): 163 to 222 s each on 16 vCPUs (AMD EPYC, Intel Xeon).", "RPBE single points on 2 structures in our DFT code, with a search for lower electronic states, 2 runs (137 atoms): 125 to 235 s each on 16 vCPUs (AMD EPYC).", "HSE06-D3(BJ) single points on 2 structures in our DFT code, with a search for lower electronic states, 2 runs (137 atoms): 45 to 65 s each on one H100.", "ωB97M-V single points on 2 structures in our DFT code, with a search for lower electronic states, 2 runs (137 atoms): 105 to 109 s each on one H100.", "r²SCAN+rVV10 force constants by finite differences in our DFT code, 4 runs (108 to 137 atoms): 638 to 1,530 s each on 16 vCPUs (AMD EPYC).", "r²SCAN+rVV10 force constants by finite differences in our DFT code (29 atoms): 659 s on 8 vCPUs (Intel Xeon)."]}